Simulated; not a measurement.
{"formula": "BPO4", "space_group": "I-4", "property": "band gap's change with temperature", "method": {"name": "the non-adiabatic theory of Allen, Heine and Cardona, with r²SCAN's electrons and harmonic phonons from displaced atoms in a supercell, and a learned potential's thermal expansion", "program": "VASP 6.6.1, with our DFT code for the Born charges, the electronic permittivity and the expansion's effect on the gap; UPET 0.3.1 for the learned potentials; phonopy 4.13.0 to test the phonons; and our own scripts for the force constants, the longest polar waves, Fröhlich's estimate and the expansion", "known_error": "In our tests on tetrahedral group IV, III–V and II–VI semiconductors, 12 slopes near 300 K were typically 12% off measurement, mostly too gentle, and 15 zero-point shifts 40% off (most against the values in Miglio et al., arXiv:2011.12765), mostly too large in size, but other crystals may err far more: in LiH the method missed nearly all of the gap's measured fall from 0 to 300 K."}, "notes": ["Each shift, and each change of the cell, is from the static crystal, whose atoms are at rest. A band edge's shift is positive upward in energy. The edges' wave vectors are the ground state's, and a real or warm crystal may order its valleys otherwise. Excitons, spin–orbit coupling and the phonons' anharmonicity are left out.", "The thermal expansion is by the quasi-harmonic approximation to first order, in the learned potential PET-OMAD, on a structure that the potential relaxed and DFT didn't. Its strains are put on the cell that is given, and DFT gives their effect on the gap.", "Such potentials' expansions are typically 10 to 20% off measurement, and sometimes far more, and they often err on which axis expands more.", "The phonons were calculated in one supercell, of 96 atoms and with one wave vector for its electrons, and interpolated to a mesh of 20×20×20, with a correction for longer polar waves.", "A broadening of the levels by 20 meV leaves the polar phonons' part of the slope unsure by about 20%, and usually too steep.", "The interpolation has the atoms' dipoles but not their quadrupoles, which overstates the piezoelectric coupling to sound, and can steepen the gap's fall by a few hundredths of a meV/K.", "Fröhlich's binding, αħω, is what the field of the polar phonons alone would give a carrier at its band edge, and is only for comparison. Its mass is the square of the mean of √m over directions and over the edge's bands, a polar phonon's energy from the edge.", "A band edge's k is in the reciprocal vectors of the cell that is given.", "The gap at 300 K is the ground state's gap plus the shift, so it has that gap's error.", "The remaining notes are on the crystal's structure and ground state.", "The gap in r²SCAN is typically 20 to 30% too narrow, by our tests."], "caution": "Some of these results are doubtful; see the notes after them.", "structure": {"cell": {"a": 4.351, "c": 6.66}, "sites": [["B", "2a", 0, 0, 0], ["P", "2c", 0, 0.5, 0.25], ["O", "8g", 0.1387, 0.2414, 0.1231]], "relaxed_in": "r²SCAN", "starting_structure": "a measured one from the Crystallography Open Database"}, "values": {"slope_at_300_K_meV_per_K": -0.89, "zero_point_shift_meV": -1042, "shift_at_300_K_meV": -1176, "change_from_0_to_300_K_meV": -134, "band_gap_at_300_K_in_r²SCAN_eV": 7.08, "by_vibrations_at_a_fixed_lattice": {"slope_at_300_K_meV_per_K": -0.85, "zero_point_shift_meV": -994, "shift_at_300_K_meV": -1124}, "by_thermal_expansion": {"slope_at_300_K_meV_per_K": -0.05, "zero_point_shift_meV": -47, "shift_at_300_K_meV": -52}, "valence_edge_at_a_fixed_lattice": {"at": "the zone-boundary point k = (0, 0, 1)", "slope_at_300_K_meV_per_K": 0.45, "zero_point_shift_meV": 640, "shift_at_300_K_meV": 708}, "conduction_edge_at_a_fixed_lattice": {"at": "Γ", "slope_at_300_K_meV_per_K": -0.39, "zero_point_shift_meV": -355, "shift_at_300_K_meV": -416}, "frohlich_coupling": {"hole": 4.0, "electron": 1.4}, "frohlich_binding_meV": {"hole": 530, "electron": 192}, "frohlich_mass_m_e": {"hole": 4.4, "electron": 0.57}, "mean_electronic_permittivity": 2.5, "mean_static_permittivity": 4.8, "mean_polar_phonon_meV": 134, "mean_phonon_meV": 81, "rms_displacement_along_one_axis_pm": {"B": {"0 K": 5.0, "300 K": 6.9}, "O": {"0 K": 5.3, "300 K": 7.9}, "P": {"0 K": 3.8, "300 K": 6.0}}, "volume_change_in_a_learned_potential_percent": {"0 K": 0.99, "300 K": 1.13}, "axes_change_at_300_K_in_a_learned_potential_percent": {"a": 0.4, "c": 0.32}}, "measured": ["Measured: electronic permittivity 2.7 (tetragonal I-4, single crystal, in the basal plane, 300 K, FTIR reflectivity)."], "ground_state": {"method": "r²SCAN", "program": "our DFT code", "energy_above_hull_meV_per_atom": 0, "band_gap_eV": 8.26, "magnetic_order": "none"}, "notes_on_the_results": {"notes": ["A second learned potential, PET-MAD, gives its own expansion, likewise of a structure that it relaxed, which moves the gap by −56 meV at 0 K and −67 meV at 300 K, with a slope of −0.074 meV/K.", "Halving that mesh moves the shifts at 0 and 300 K by 1 and 4 meV, and the slope by 0.00 meV/K.", "Another valley lies close to the valence edge, and may shift differently.", "In VASP's runs for the vibrations, the gap between the wave vectors of the ground state's edges is 8.29 eV before any shift."]}, "run_times": {"this_property": ["Our DFT code, r²SCAN single point, 8 runs (6 atoms): from 6 s (144 k-points) to 9 s (576 k-points) on 4 vCPUs (AMD EPYC), summing to 62 s.", "Our DFT code, r²SCAN DFPT permittivity and Born charges with their ground state (6 atoms, 144 k-points, further k-points of its own for the field's response): 6 s on 4 vCPUs (AMD EPYC).", "The learned potential PET-OMAD, relaxation, and quasi-harmonic phonons in supercells (6-atom unit cell): 71 s on 4 vCPUs (AMD EPYC).", "Our DFT code, r²SCAN single point with band energies, 7 runs (6 atoms, bands at 62 k-points): from 6 s to 9 s (both of those: 128 k-points) on 4 vCPUs (AMD EPYC), summing to 50 s.", "The learned potential PET-MAD, relaxation, and quasi-harmonic phonons in supercells (6-atom unit cell): 1.8 min on 4 vCPUs (AMD EPYC).", "Our DFT code, r²SCAN single point with band energies, 3 runs (6 atoms, 144 k-points): from 5 s (bands at 37 k-points) to 7 s (bands at 17 k-points) on 4 vCPUs (AMD EPYC), summing to 17 s."]}}